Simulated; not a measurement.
{"formula": "Ba4Nb3O12", "space_group": "P6_3mc", "property": "magnetic ground state among collinear orders", "method": {"name": "r²SCAN", "program": "dft", "known_error": "On oxides and halides that come out as metals without a U in our tests, it told rightly whether a magnet has a net moment or is an antiferromagnet in 25 of 44, and gave moments to 32 of 38 that have no magnetic order. Its competing phases and elements may have used one too. Put on one zero, their energies agreed within 0.13 meV per atom in nine of ten, but about one magnetic run in fifty ended in another state."}, "notes": ["The moments are spins alone, and a site's is that within a sphere whose radius is about 0.4 of its atom's shortest bond.", "A label such as O1 counts that element's sites, in the structure's order.", "Without a U, r²SCAN can turn an insulating oxide or halide with moments into a metal.", "r²SCAN can give a metal moments that are too large, or that the real one lacks, and can choose the wrong order."], "caution": "Some of these results are doubtful; see the notes after them.", "structure": {"cell": {"a": 5.837, "c": 19.18}, "sites": [["Ba", "2a", 0, 0, 0], ["Ba", "2b", "1/3", "2/3", 0.137], ["Ba", "2b", "1/3", "2/3", 0.362], ["Ba", "2b", "1/3", "2/3", 0.7364], ["Nb", "2a", 0, 0, 0.295], ["Nb", "2b", "1/3", "2/3", 0.5569], ["Nb", "2b", "1/3", "2/3", 0.9284], ["O", "6c", 0.1632, 0.8368, 0.2509], ["O", "6c", 0.1701, 0.8299, 0.8689], ["O", "6c", 0.1765, 0.8235, 0.6073], ["O", "6c", 0.4974, 0.5026, 0.9859]], "relaxed_in": "r²SCAN", "starting_structure": "a calculated one from the Materials Project"}, "values": {"magnetic_order": "ferromagnetic", "kind_of_order_is_decided_in_this_method": false, "net_moment_μB_per_formula_unit": 1.0, "magnetisation_T": 0.041, "site_moments_μB": {"O1": 0.04, "O2": 0.11, "O3": 0.09, "O4": 0.1}, "spin_polarisation_at_fermi_level_percent": -96, "whole_band_gap_of_the_insulating_spin_eV": 3.61, "list_of_orders": [{"order": "parallel spins", "energy_meV_per_magnetic_atom": 0}, {"order": "no moments", "energy_meV_per_magnetic_atom": 4.4}]}, "ground_state": {"method": "r²SCAN", "program": "dft", "energy_above_hull_meV_per_atom": 84}, "notes_on_the_results": {"notes": ["By their coarse meshes of k-points, the list's energies can be several meV off.", "The polarisation is averaged over about 0.1 eV, and is negative since it favours the minority spin.", "The magnetic order is undecided, since a rougher run with opposed spins, which are slight within the atomic spheres, ended near or below parallel spins and wasn't followed up. The values are for the lowest of the other states.", "No state is clearly lower than this one, of those found from ten collinear starts. The list's distances and energies, per magnetic atom, are from rougher runs with fewer k-points, on the structure relaxed from parallel spins. With the full k-points, and relaxed only where that promised a gain, the best other state lies 5.0 meV per magnetic atom higher. One rougher run, whose opposed spins are slight within the atomic spheres, ended 0.3 meV per magnetic atom above parallel spins, and isn't counted among the other states. So their lead may be smaller. The atoms that count as magnetic here are 3/4 of the O.", "The ground state's Fermi level lies about 0.2 eV below a gap of about 3.3 eV, with 2 holes between them for every 38 atoms. It is a half-metal, with its gap in the majority spin."]}}